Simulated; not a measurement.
{"formula": "MoO3", "space_group": "Pnma", "property": "point defect", "of": {"defect": "interstitial Mo"}, "method": {"name": "DD-RSH-CAM supercell at one k-point, with the atoms relaxed from where r²SCAN+rVV10 left them after a search in PBEsol, and corrected for its size, with r²SCAN+rVV10's changes of energy in a larger supercell of 256 atoms", "program": "VASP 6.6.1, with our DFT code for the band gap and the permittivities, and pydefect 0.10.1 for the correction", "known_error": "This sort of defect wasn't checked systematically, but donors' levels deeper than 0.1 eV were 0.4 eV from measured ones on average, and anion vacancies' 0.2 eV; those tests had no larger supercell and no relaxation in the hybrid."}, "notes": ["Charges from +6 to 0 were calculated, in a supercell of 128 atoms whose images lie 10.7 Å apart. There, at one mean-value k-point, away from Γ, VASP relaxed 44 defect structures with PBEsol, and then, with r²SCAN+rVV10, the best at each charge that the defect held. A relaxation stops, often at its first step in the second functional, once it is predicted to gain under 4 meV more in the first or 8 meV in the second, and that gain is counted. One that runs out of steps may have up to 50 meV left. The size correction (after Kumagai and Oba) uses a static permittivity of 7 to 29 by axis.", "Each charge's spin was chosen in PBEsol, at a k-point that splits degenerate levels, so a higher one may be the true one. Only its likeliest places were calculated, so a lower one may have been missed. Only the nearest neighbours are listed, so longer bonds may be left out.", "The remaining notes are on the crystal's structure and ground state.", "A real form can lie above another if it is made at high pressure or temperature. DFT can also misrank two forms, as r²SCAN puts rutile above anatase, and hcp Co above bcc.", "The gap in r²SCAN+rVV10 is typically 20 to 30% too narrow, by our tests."], "caution": "The crystal's structure or ground state is in some doubt; see the notes after the results.", "structure": {"cell": {"a": 13.767, "b": 3.677, "c": 3.906}, "sites": [["Mo", "4c", 0.105, 0.25, 0.0779], ["O", "4c", 0.0889, 0.25, 0.5206], ["O", "4c", 0.2256, 0.25, 0.0345], ["O", "4c", 0.4338, 0.25, 0.4999]], "relaxed_in": "r²SCAN+rVV10", "starting_structure": "a measured one from the Crystallography Open Database"}, "values": {"host_band_gap_eV": 4.67, "stable_charges": null, "transition_levels": [{"charges": "+6/+5", "above_valence_band_eV": null, "below_conduction_band_eV": null}, {"charges": "+5/+3", "above_valence_band_eV": null, "below_conduction_band_eV": null}, {"charges": "+3/+1", "above_valence_band_eV": null, "below_conduction_band_eV": null}, {"charges": "+1/0", "above_valence_band_eV": null, "below_conduction_band_eV": null}]}, "ground_state": {"method": "r²SCAN+rVV10", "program": "our DFT code", "energy_above_hull_meV_per_atom": 24, "magnetic_order": "none"}, "notes_on_the_results": {"notes": ["VASP then relaxed the perfect cell and seven of the defect's structures in DD-RSH-CAM, on the same lattice but without dispersion forces. The perfect cell's atoms moved by up to 0.11 Å, which gained 3.12 eV, and the defect's structures were given the same moves beforehand. The valence-band top is the perfect cell's highest level, moved by r²SCAN's step from its k-point to the true top. The gap of 4.67 eV is DD-RSH-CAM's by our DFT code on r²SCAN's structure, plus the 0.50 eV by which relaxing widened it at the cell's k-point. DD-RSH-CAM's share of exact exchange falls from 100% at short range to 20% at long range, which is the inverse of the crystal's electronic permittivity, and is half way between at 0.3 Å. Where a band edge is made of d levels whose shell isn't full, DD-RSH-CAM's gap can be far too wide: by 1 to 3 eV in the monoxides from MnO to NiO (Liu et al., 2020, J. Phys.: Condens. Matter 32, 015502). In our tests it is 0.7 eV too wide in TiO₂, whose shell is empty, and in LiCoO₂, whose cobalt has no moment, it is 6.5 eV where HSE06 gives 4.2.", "At a charge of +4 and +2 it was run only without spin, between two states that have spin. So a lower state there may have been missed, and the level that skips it isn't settled.", "With r²SCAN+rVV10, VASP also relaxed the states that are stable or nearly so in a larger supercell, of 256 atoms whose images lie 15.6 Å apart, and corrected them likewise. That changed their energies by +1.22 eV at +6, +1.15 eV at +5, +1.01 eV at +4, +0.65 eV at +3, +0.12 eV at +2, +0.03 eV at +1 and −0.08 eV at 0. DD-RSH-CAM wasn't run in that cell, and its energies at those charges are given the same changes. A still larger cell might move a level by up to as much again, either way.", "As the Fermi level rises through the gap, the defect's charge seems to go from +6 to +5, then +3, then +1, then 0. (+6/+5) isn't settled, and came out 1.91 eV above the valence-band top and 2.76 eV below the conduction-band bottom. (+5/+3) isn't settled, and came out 2.52 eV above the valence-band top and 2.15 eV below the conduction-band bottom. It takes more than one electron at once, but there the charge +4 lies 0.05 eV higher, so near that a negative U isn't shown. (+3/+1) isn't settled, and came out 2.77 eV above the valence-band top and 1.90 eV below the conduction-band bottom. It takes more than one electron at once (negative U), and there the charge +2 lies 0.32 eV higher. (+1/0) isn't settled, and came out 4.00 eV above the valence-band top and 0.67 eV below the conduction-band bottom. No negative state was found to be stable in the gap.", "Counting from the valence-band top, the study from r²SCAN+rVV10's energies, in HSE06's gap of 3.3 eV, has (+6/+5) at 1.21 eV; (+5/+4) at 1.61 eV; (+4/+3) at 1.80 eV; (+3/+1) at 2.09 eV; (+1/0) at 3.18 eV. That puts (+6/+5) 2.06 eV, (+5/+4) 1.67 eV, (+4/+3) 1.48 eV, (+3/+1) 1.19 eV and (+1/0) 0.10 eV below HSE06's conduction-band bottom.", "At a charge of +3, with one unpaired electron and 64% of the atoms' spin on three Mo, it has 4 O at 1.67 to 1.96 Å, and one Mo atom has moved 1.4 Å away from it. At a charge of +5, with one unpaired electron and 49% of the atoms' spin on two Mo, it has 4 O at 1.69 to 1.87 Å, and one Mo atom has moved 1.4 Å away from it. At a charge of +6, it has 5 O at 1.75 to 1.98 Å. At a charge of +1, with one unpaired electron and 74% of the atoms' spin on four Mo, it has 5 O at 1.82 to 2.06 Å. At a charge of 0, it has 5 O at 1.80 to 2.07 Å.", "The defect's own relaxation in DD-RSH-CAM gained 0.89 eV at +6, 1.20 eV at +5, 1.12 eV at +4, 1.07 eV at +3, 0.70 eV at +2, 0.50 eV at +1 and 0.46 eV at 0.", "The following capture's numbers are only for information, and aren't settled, since one of its two states isn't counted as stable. At a charge of +1 the defect can capture a hole from the valence-band top, which frees 2.46 eV. The atoms then rearrange, by 41.5 amu^½ Å in mass-weighted distance, and give 1.00 eV to phonons, so the emission peaks at 1.46 eV. Of that relaxation, 0.22 eV is the correction for the cell's size, mostly for the ions' polarisation beyond it. The motion and its forces are only those within the cell. An atom moves by 1.5 Å or more, so that distance is too long if a like site lies nearer. By the forces that set off that motion, the phonons' mean energy is 74 meV, and so the Huang–Rhys factor is 13. That makes the band 0.64 eV wide at half its height in the cold, and 0.68 eV at 300 K. The two states' parabolas cross 0.53 eV up, which is the classical barrier to capture without light. Any error in DD-RSH-CAM's gap passes into these energies. This capture is at the level (+2/+1), 2.46 eV above the valence-band top and 2.22 eV below the conduction-band bottom. That isn't among the levels above, since the state at a charge of +2 misses being stable by 0.32 eV where it comes nearest. In that state, it has 4 O at 1.78 to 1.88 Å.", "Where Mo has a partly filled d or f shell, its levels are less sure, since its starting structures and spins are r²SCAN's, and a hybrid too can misplace such a shell. At a charge of +1 the host's own atoms have taken moments in the hybrid, which the runs without spin lack. That can make it far too stable, so these levels and energies can't be trusted. No run was made at a negative charge, since the search stops where PBEsol shows no level of the defect's own for more electrons, so such a state isn't ruled out. At a charge of +6 the correction for the cell's size is 2.8 eV. It takes the charge as a point, and hasn't been tested here at so high a charge, so what rests on that state is less sure than usual.", "The remaining notes are on the crystal's structure and ground state.", "The crystal lies 24 meV per atom above another structure of this formula, in space group P2_1/c."]}, "run_times": {"this_property": ["Our DFT code, r²SCAN DFPT permittivity and Born charges with their ground state (16 atoms, 50 k-points, further k-points of its own for the field's response): 13 s on 16 vCPUs (AMD EPYC).", "Our DFT code, RPA@r²SCAN dielectric matrix at one q-point with its ground state (16 atoms, 4 k-points, 825 empty bands, 150 eV screening cutoff): 14 s on 16 vCPUs (AMD EPYC).", "Our DFT code, DD-RSH-CAM single point (16 atoms, 50 k-points): 38 s on 16 vCPUs (AMD EPYC).", "Our DFT code, DD-RSH-CAM's screened stand-in single point with band energies (16 atoms, 50 k-points, bands at 5 k-points): 81 s on 16 vCPUs (AMD EPYC).", "Our DFT code, r²SCAN single point, 2 runs (16 atoms): 12 s (50 k-points) and 14 s (196 k-points) on 4 vCPUs (Intel Xeon).", "Our DFT code, r²SCAN single point with band energies, 3 runs (16 atoms): from 7 s (50 k-points, bands at 8 k-points) to 12 s (120 k-points, bands at 4 k-points) on 4 vCPUs, summing to 29 s.", "Our DFT code, HSE06 single point with band energies (16 atoms, 50 k-points, bands at 5 k-points): 41 s on 16 vCPUs (AMD EPYC).", "Our DFT code, r²SCAN DFPT Γ-point phonons, permittivity and Born charges with their ground state (16 atoms, 50 k-points, further k-points of its own for the field's response): 2.6 min on 4 vCPUs (Intel Xeon Platinum 8488C).", "pydefect, finite-size charge corrections, 55 runs: 2 to 5 s each on 4 vCPUs, summing to 3.2 min.", "Its runs, timed or not, include those on the perfect crystal, and the semilocal search for the defect's structures."]}}